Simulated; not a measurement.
{"formula": "Mg4HfPt5", "space_group": "P4/mmm", "property": "Bader charges", "method": {"name": "r²SCAN, with Bader's analysis of the density", "program": "our DFT code", "known_error": "In our tests on over 100 crystals, our DFT code's and VASP's mean charges of an element differed by 0.01 e in the median, and by about 0.3 e at most, in perchlorates, where our DFT code's match a calculation with all the electrons."}, "notes": ["Sites are numbered by element in the order of the structure's list, and are given only where an element's atoms differ by 0.05 e or more.", "A Bader charge is not an oxidation state: in a salt it's usually smaller, and in an alloy it also counts how the atoms share the space.", "Our own script averages the atoms' charges, and gives any maximum of the density on a bond between two like atoms of a non-metal or metalloid to those atoms.", "Electrons between the atoms, as in an electride, count as an atom's unless the density has a maximum there.", "The values leave out spin–orbit coupling."], "caution": "The crystal's structure or ground state is in some doubt; see the notes after the results.", "values": {"mean_charges_e": {"Mg": 1.63, "Hf": 1.88, "Pt": -1.68}, "charges_of_unlike_sites_e": {"Pt1": -1.64, "Pt2": -1.67, "Pt3": -1.7}, "mean_basin_volumes_Å3": {"Mg": 5.2, "Hf": 12.2, "Pt": 25.7}}, "structure": {"cell": {"a": 3.161, "c": 16.139}, "sites": [["Mg", "2g", 0, 0, 0.2107], ["Mg", "2g", 0, 0, 0.4036], ["Hf", "1a", 0, 0, 0], ["Pt", "1d", 0.5, 0.5, 0.5], ["Pt", "2h", 0.5, 0.5, 0.106], ["Pt", "2h", 0.5, 0.5, 0.3072]], "relaxed_in": "r²SCAN", "starting_structure": "a calculated one from the Alexandria database"}, "ground_state": {"method": "r²SCAN", "program": "our DFT code", "energy_above_hull_meV_per_atom": 48, "magnetic_order": "none"}, "notes_on_the_results": {"notes": ["The remaining notes are on the crystal's structure and ground state.", "Started from a learned potential's guess instead, DFT relaxes the crystal into another form, with space group P4/mmm and 16.23 Å³ per atom, which is 12 meV per atom lower, and which the energy above the hull doesn't count."]}, "run_times": {"this_property": ["Our DFT code, r²SCAN single point with Bader charges (10 atoms, 512 k-points): 24 s on 4 vCPUs (AMD EPYC)."]}}